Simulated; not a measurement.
{"formula": "Mg5Ag", "space_group": "Cm", "property": "electric field gradients and quadrupole couplings", "method": {"name": "r²SCAN", "program": "dft", "known_error": "In our tests on 74 crystals, 83 quadrupole couplings of various elements lay typically 10% from the measured ones, and within 25% four times in five, though small ones can be far off."}, "notes": ["The gradients are for atoms at rest. Vzz is the tensor's principal value of largest size. A coupling is the size of eQVzz/h, for the isotope's tabulated quadrupole moment Q (Stone, IAEA, INDC(NDS)-0833, 2021). A site's number counts its element's sites in the structure's order."], "caution": "Some of these results are doubtful; see the notes after them.", "structure": {"cell": {"a": 11.268, "b": 3.171, "c": 7.277, "beta": 105.5}, "sites": [["Mg", "2a", 0, 0, 0], ["Mg", "2a", 0.0323, 0, 0.6063], ["Mg", "2a", 0.3107, 0, 0.6881], ["Mg", "2a", 0.3609, 0, 0.2439], ["Mg", "2a", 0.6531, 0, 0.3377], ["Ag", "2a", 0.703, 0, 0.9384]], "relaxed_in": "r²SCAN", "starting_structure": "a calculated one from the Alexandria database"}, "values": {"sites": {"Mg1": {"Vzz_1e21_V_per_m2": 0.25, "asymmetry": 0.49, "Vzz_axis": "at 88° to its shortest bond (to Ag)", "isotope": "25Mg", "quadrupole_coupling_size_MHz": 1.21, "highest_NQR_line_MHz": 0.348}, "Mg2": {"Vzz_1e21_V_per_m2": -0.17, "asymmetry": 0.34, "Vzz_axis": "at 30° to its shortest bond (to Mg)", "isotope": "25Mg", "quadrupole_coupling_size_MHz": 0.837, "highest_NQR_line_MHz": 0.246}, "Mg3": {"Vzz_1e21_V_per_m2": 0.19, "asymmetry": 0.51, "Vzz_axis": "at 77° to its shortest bond (to Ag)", "isotope": "25Mg", "quadrupole_coupling_size_MHz": 0.932, "highest_NQR_line_MHz": 0.267}, "Mg4": {"Vzz_1e21_V_per_m2": 0.26, "asymmetry": 0.17, "Vzz_axis": "at 68° to its shortest bond (to Ag)", "isotope": "25Mg", "quadrupole_coupling_size_MHz": 1.27, "highest_NQR_line_MHz": 0.379}, "Mg5": {"Vzz_1e21_V_per_m2": 0.17, "asymmetry": 0.02, "Vzz_axis": "towards a neighbouring Mg", "isotope": "25Mg", "quadrupole_coupling_size_MHz": 0.819, "highest_NQR_line_MHz": 0.246}, "Ag": {"Vzz_1e21_V_per_m2": -0.83, "asymmetry": 0.63}}}, "ground_state": {"method": "r²SCAN", "program": "dft", "energy_above_hull_meV_per_atom": 39, "magnetic_order": "none"}, "notes_on_the_results": {"notes": ["At Mg3, a coarser mesh of k-points changes the gradient by 5%.", "At Mg5, a coarser mesh of k-points changes the gradient by 12%.", "At Ag, a coarser mesh of k-points may change the gradient by up to a quarter, or by 0.04 × 10²¹ V/m² where it is small.", "The remaining notes are on the crystal's structure and ground state.", "Another structure of this formula, one from the Materials Project in space group P-62m, lies 8 meV per atom below the crystal."]}, "run_times": {"this_property": ["r²SCAN single point with electric field gradients, 2 runs (6 atoms): 13 s (1,620 k-points) and 19 s (3,240 k-points) on 16 vCPUs (AMD EPYC)."]}}